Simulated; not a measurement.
{"formula": "V4RuRh4", "space_group": "I4/mmm", "property": "relaxed structure and formation energy", "method": {"name": "r²SCAN", "program": "dft", "known_error": "On magnetic metals in our tests, it missed measured formation enthalpies by 0.08 eV per atom and volumes by 2% on average. Its competing phases and elements may have used any of our builds. Put on one zero, their energies agreed within 0.13 meV per atom in nine of ten, but about one magnetic run in fifty ended in another state."}, "notes": ["A learned potential took the relaxation's first steps, and DFT finished it. No distortion of lower symmetry was looked for, except any that an order of spins or orbitals brings, so the crystal may be unstable against one.", "The hull is built from a list of measured and predicted phases of these elements, in the same method. Most of those were relaxed by a learned potential and then loosely by DFT, which in a few left the potential's cell as it was.", "In our tests the cohesive energies of 22 transition metals missed by 0.4 eV per atom on average, and a compound carries its elements' errors in proportion.", "The states at the Fermi level are averaged over about 0.1 eV.", "The formation energy is relative to bcc V, hcp Ru and fcc Rh.", "Our list of phases has no other structure of this formula, so none was compared."], "caution": "Some of these results are doubtful; see the notes after them.", "values": {"formation_energy_eV_per_atom": -0.324, "energy_above_hull_meV_per_atom": 89, "cohesive_energy_eV_per_atom": 5.52, "band_gap_eV": 0.0, "states_at_fermi_level_per_eV_per_atom": 0.88, "unenhanced_sommerfeld_coefficient_mJ_per_K2_per_mol_of_atoms": 2.07, "density_g_per_cm3": 9.71, "volume_Å3_per_atom": 13.61, "magnetic_order": "antiferromagnetic", "kind_of_order_is_decided_in_this_method": false, "net_moment_μB_per_formula_unit": 0.0, "dimensions_of_bonding": 3, "is_polar": false, "nearest_neighbours_Å": {"V–Ru": 2.53, "V–Rh": 2.64}, "neighbours": {"V": "1 Ru at 2.53 Å, 6 Rh at 2.64 Å and 5 V (4 at 2.82 and 1 at 2.89 Å) [cuboctahedron]", "Ru": "4 V at 2.53 Å and 8 Rh at 2.71 Å [cuboctahedron]", "Rh": "6 V at 2.64 Å, 4 Rh (2 at 2.67 and 2 at 2.68 Å) and 2 Ru at 2.71 Å [cuboctahedron]"}, "shortest_distances_of_other_pairs_Å": {"Ru–Ru": 3.88}, "lowest_mixture_of_other_formulas": [{"formula": "VRh3", "space_group": "P6_3/mmc", "share_of_atoms": 0.37, "formation_energy_eV_per_atom": -0.424, "structure_is_from": "the Materials Project"}, {"formula": "VRh", "space_group": "Cmmm", "share_of_atoms": 0.333, "formation_energy_eV_per_atom": -0.442, "structure_is_from": "the Materials Project"}, {"formula": "V5Ru3", "space_group": "Cmmm", "share_of_atoms": 0.296, "formation_energy_eV_per_atom": -0.367, "structure_is_from": "Alexandria"}], "energy_above_that_mixture_meV_per_atom": 89}, "structure": {"cell": {"a": 7.947, "c": 3.88}, "sites": [["V", "8i", 0.318, 0, 0], ["Ru", "2a", 0, 0, 0], ["Rh", "8h", 0.3316, 0.3316, 0]], "relaxed_in": "r²SCAN", "before_relaxation": {"source": "a calculated one from the Alexandria database", "space_group": "I4/mmm", "cell": {"a": 8.011, "c": 3.904}, "sites": [["V", "8i", 0.3196, 0, 0], ["Ru", "2a", 0, 0, 0], ["Rh", "8h", 0.3318, 0.3318, 0]]}}, "notes_on_the_results": {"notes": ["The VRh₃ in the mixture lies 9 meV per atom below a measured form, which is in space group Pm-3m (COD 1523066).", "The magnetic order is undecided, since the lowest states are too close to rank with confidence. DFT often gives a metal weak moments that the real one lacks, so this one's may not be real.", "In its magnetic order, a distortion strains the crystal by up to 0.5%, which is averaged out in the structure that is given."]}, "run_times": {"relaxation_and_ground_state": ["The learned potential PET-OMat, first guess at the structure, which DFT may not use (9 atoms): 9 s on 4 vCPUs (AMD EPYC).", "r²SCAN single point, 9 runs (9 atoms): from 13 s to 1.7 min (both of those: 320 k-points, spin-polarised, light settings) on 4 vCPUs (Intel Xeon), summing to 5.8 min.", "r²SCAN single point, 5 runs (spin-polarised): from 12 s (18 atoms, 160 k-points, light settings) to 40 s (18 atoms, 648 k-points) on 16 vCPUs, summing to 1.8 min.", "r²SCAN relaxation, 3 runs: from 7 s (9 atoms, 320 k-points, spin-polarised, 5 steps) to 43 s (18 atoms, 180 k-points, spin-polarised, 6 steps) on 16 vCPUs, summing to 60 s.", "r²SCAN single point, 2 runs (18 atoms, 160 k-points, spin-polarised, light settings): 4.2 to 4.9 min each on 4 vCPUs (Intel Xeon).", "r²SCAN single point with band energies (18 atoms, 648 k-points, bands at 168 k-points, spin-polarised): 49 s on 16 vCPUs (AMD EPYC).", "Together these used 2.0 vCPU-hours."]}}